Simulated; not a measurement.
{"formula": "HgNiCoF6", "space_group": "P-31c", "property": "Bader charges", "method": {"name": "r²SCAN+U (U = 2.4 eV on Ni and 2.3 eV on Co), with Bader's analysis of the density", "program": "our DFT code", "known_error": "In our tests on over 100 crystals, our DFT code's and VASP's mean charges of an element differed by 0.01 e in the median, and by about 0.3 e at most, in perchlorates, where our DFT code's match a calculation with all the electrons."}, "notes": ["A Bader charge is not an oxidation state: in a salt it's usually smaller, and in an alloy it also counts how the atoms share the space.", "Our own script averages the atoms' charges, and gives any maximum of the density on a bond between two like atoms of a non-metal or metalloid to those atoms.", "The values leave out spin–orbit coupling.", "The remaining notes are on the crystal's structure and ground state.", "In our tests on five chlorides and bromides, the gap in r²SCAN with a U was up to 1.5 eV too narrow. We have tested no fluoride, whose gap may be several eV too narrow.", "r²SCAN+U can choose the wrong magnetic order, or give one to a crystal that really has none."], "caution": "The crystal's structure or ground state is in some doubt; see the notes after the results.", "values": {"mean_charges_e": {"Hg": 1.39, "Ni": 1.5, "Co": 1.55, "F": -0.74}, "mean_basin_volumes_Å3": {"Hg": 18.4, "Ni": 8.8, "Co": 9.2, "F": 13.6}}, "structure": {"cell": {"a": 5.308, "c": 9.676}, "sites": [["Hg", "2b", 0, 0, 0], ["Ni", "2c", "1/3", "2/3", 0.25], ["Co", "2d", "2/3", "1/3", 0.25], ["F", "12i", 0.0048, 0.3584, 0.1389]], "relaxed_in": "r²SCAN+U (U = 2.4 eV on Ni and 2.3 eV on Co)", "starting_structure": "a calculated one from the Alexandria database"}, "ground_state": {"method": "r²SCAN+U", "program": "our DFT code", "energy_above_hull_meV_per_atom": 26, "magnetic_order": "ferrimagnetic", "kind_of_order_is_decided_in_this_method": false}, "notes_on_the_results": {"notes": ["The remaining notes are on the crystal's structure and ground state.", "The magnetic order is undecided, since the lowest states are too close to rank with confidence.", "The gap depends on the order: in r²SCAN+U and on the same k-points, another state, with opposed spins and no net moment, has a gap that is 0.05 eV wider."]}, "run_times": {"this_property": ["Our DFT code, r²SCAN+U single point with Bader charges (18 atoms, 196 k-points, spin-polarised): 13 s on 16 vCPUs (AMD EPYC)."]}}